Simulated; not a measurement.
{"formula": "SiC", "space_group": "R3m", "property": "electric field gradients and quadrupole couplings", "method": {"name": "r²SCAN", "program": "our DFT code", "known_error": "In our tests on 74 crystals, 83 quadrupole couplings of various elements lay typically 10% from the measured ones, and within 25% four times in five, though small ones can be far off."}, "notes": ["The gradients are for atoms at rest. Vzz is the tensor's principal value of largest size. A site's number counts its element's sites in the structure's order.", "The remaining notes are on the crystal's structure and ground state.", "The gap in r²SCAN is typically 20 to 30% too narrow, by our tests."], "caution": "The crystal's structure or ground state is in some doubt; see the notes after the results.", "values": {"sites": {"Si1": {"Vzz_1e21_V_per_m2": 0.197, "asymmetry": 0.0}, "Si2": {"Vzz_1e21_V_per_m2": 0.31, "asymmetry": 0.0}, "Si3": {"Vzz_1e21_V_per_m2": 0.27, "asymmetry": 0.0}, "Si4": {"Vzz_1e21_V_per_m2": 0.198, "asymmetry": 0.0}, "Si5": {"Vzz_1e21_V_per_m2": 0.27, "asymmetry": 0.0}, "Si6": {"Vzz_1e21_V_per_m2": 0.198, "asymmetry": 0.0}, "Si7": {"Vzz_1e21_V_per_m2": 0.27, "asymmetry": 0.0}, "Si8": {"Vzz_1e21_V_per_m2": 0.198, "asymmetry": 0.0}, "Si9": {"Vzz_1e21_V_per_m2": 0.27, "asymmetry": 0.0}, "Si10": {"Vzz_1e21_V_per_m2": 0.198, "asymmetry": 0.0}, "Si11": {"Vzz_1e21_V_per_m2": 0.27, "asymmetry": 0.0}, "Si12": {"Vzz_1e21_V_per_m2": -0.063, "asymmetry": 0.0}, "Si13": {"Vzz_1e21_V_per_m2": -0.057, "asymmetry": 0.0}, "Si14": {"Vzz_1e21_V_per_m2": -0.057, "asymmetry": 0.0}, "Si15": {"Vzz_1e21_V_per_m2": -0.057, "asymmetry": 0.0}, "Si16": {"Vzz_1e21_V_per_m2": -0.057, "asymmetry": 0.0}, "Si17": {"Vzz_1e21_V_per_m2": -0.057, "asymmetry": 0.0}, "Si18": {"Vzz_1e21_V_per_m2": -0.057, "asymmetry": 0.0}, "Si19": {"Vzz_1e21_V_per_m2": -0.057, "asymmetry": 0.0}, "Si20": {"Vzz_1e21_V_per_m2": -0.057, "asymmetry": 0.0}, "Si21": {"Vzz_1e21_V_per_m2": -0.053, "asymmetry": 0.0}, "Si22": {"Vzz_1e21_V_per_m2": 0.198, "asymmetry": 0.0}, "Si23": {"Vzz_1e21_V_per_m2": 0.27, "asymmetry": 0.0}, "Si24": {"Vzz_1e21_V_per_m2": 0.198, "asymmetry": 0.0}, "Si25": {"Vzz_1e21_V_per_m2": 0.27, "asymmetry": 0.0}, "Si26": {"Vzz_1e21_V_per_m2": 0.198, "asymmetry": 0.0}, "Si27": {"Vzz_1e21_V_per_m2": 0.27, "asymmetry": 0.0}, "Si28": {"Vzz_1e21_V_per_m2": 0.198, "asymmetry": 0.0}, "Si29": {"Vzz_1e21_V_per_m2": 0.27, "asymmetry": 0.0}, "C1": {"Vzz_1e21_V_per_m2": 0.041, "asymmetry": 0.0, "Vzz_axis": "along c (towards a neighbouring Si)"}, "C2": {"Vzz_1e21_V_per_m2": 0.048, "asymmetry": 0.0, "Vzz_axis": "along c (towards a neighbouring Si)"}, "C3": {"Vzz_1e21_V_per_m2": 0.012, "asymmetry": 0.0, "Vzz_axis": "along c (towards a neighbouring Si)"}, "C4": {"Vzz_1e21_V_per_m2": 0.043, "asymmetry": 0.0, "Vzz_axis": "along c (towards a neighbouring Si)"}, "C5": {"Vzz_1e21_V_per_m2": 0.014, "asymmetry": 0.0, "Vzz_axis": "along c (towards a neighbouring Si)"}, "C6": {"Vzz_1e21_V_per_m2": 0.043, "asymmetry": 0.0, "Vzz_axis": "along c (towards a neighbouring Si)"}, "C7": {"Vzz_1e21_V_per_m2": 0.014, "asymmetry": 0.0, "Vzz_axis": "along c (towards a neighbouring Si)"}, "C8": {"Vzz_1e21_V_per_m2": 0.043, "asymmetry": 0.0, "Vzz_axis": "along c (towards a neighbouring Si)"}, "C9": {"Vzz_1e21_V_per_m2": 0.014, "asymmetry": 0.0, "Vzz_axis": "along c (towards a neighbouring Si)"}, "C10": {"Vzz_1e21_V_per_m2": 0.043, "asymmetry": 0.0, "Vzz_axis": "along c (towards a neighbouring Si)"}, "C11": {"Vzz_1e21_V_per_m2": 0.014, "asymmetry": 0.0, "Vzz_axis": "along c (towards a neighbouring Si)"}, "C12": {"Vzz_1e21_V_per_m2": 0.2, "asymmetry": 0.0, "Vzz_axis": "along c (towards a neighbouring Si)"}, "C13": {"Vzz_1e21_V_per_m2": 0.2, "asymmetry": 0.0, "Vzz_axis": "along c (towards a neighbouring Si)"}, "C14": {"Vzz_1e21_V_per_m2": 0.2, "asymmetry": 0.0, "Vzz_axis": "along c (towards a neighbouring Si)"}, "C15": {"Vzz_1e21_V_per_m2": 0.2, "asymmetry": 0.0, "Vzz_axis": "along c (towards a neighbouring Si)"}, "C16": {"Vzz_1e21_V_per_m2": 0.2, "asymmetry": 0.0, "Vzz_axis": "along c (towards a neighbouring Si)"}, "C17": {"Vzz_1e21_V_per_m2": 0.2, "asymmetry": 0.0, "Vzz_axis": "along c (towards a neighbouring Si)"}, "C18": {"Vzz_1e21_V_per_m2": 0.2, "asymmetry": 0.0, "Vzz_axis": "along c (towards a neighbouring Si)"}, "C19": {"Vzz_1e21_V_per_m2": 0.2, "asymmetry": 0.0, "Vzz_axis": "along c (towards a neighbouring Si)"}, "C20": {"Vzz_1e21_V_per_m2": 0.2, "asymmetry": 0.0, "Vzz_axis": "along c (towards a neighbouring Si)"}, "C21": {"Vzz_1e21_V_per_m2": 0.2, "asymmetry": 0.0, "Vzz_axis": "along c (towards a neighbouring Si)"}, "C22": {"Vzz_1e21_V_per_m2": 0.043, "asymmetry": 0.0, "Vzz_axis": "along c (towards a neighbouring Si)"}, "C23": {"Vzz_1e21_V_per_m2": 0.014, "asymmetry": 0.0, "Vzz_axis": "along c (towards a neighbouring Si)"}, "C24": {"Vzz_1e21_V_per_m2": 0.043, "asymmetry": 0.0, "Vzz_axis": "along c (towards a neighbouring Si)"}, "C25": {"Vzz_1e21_V_per_m2": 0.014, "asymmetry": 0.0, "Vzz_axis": "along c (towards a neighbouring Si)"}, "C26": {"Vzz_1e21_V_per_m2": 0.043, "asymmetry": 0.0, "Vzz_axis": "along c (towards a neighbouring Si)"}, "C27": {"Vzz_1e21_V_per_m2": 0.014, "asymmetry": 0.0, "Vzz_axis": "along c (towards a neighbouring Si)"}, "C28": {"Vzz_1e21_V_per_m2": 0.043, "asymmetry": 0.0, "Vzz_axis": "along c (towards a neighbouring Si)"}, "C29": {"Vzz_1e21_V_per_m2": 0.014, "asymmetry": 0.0, "Vzz_axis": "along c (towards a neighbouring Si)"}}}, "structure": {"cell": {"a": 3.078, "c": 219.052}, "sites": [["Si", "3a", 0, 0, 0], ["Si", "3a", 0, 0, 0.023], ["Si", "3a", 0, 0, 0.046], ["Si", "3a", 0, 0, 0.092], ["Si", "3a", 0, 0, 0.115], ["Si", "3a", 0, 0, 0.1609], ["Si", "3a", 0, 0, 0.1839], ["Si", "3a", 0, 0, 0.2299], ["Si", "3a", 0, 0, 0.2529], ["Si", "3a", 0, 0, 0.2989], ["Si", "3a", 0, 0, 0.3219], ["Si", "3a", 0, 0, 0.3678], ["Si", "3a", 0, 0, 0.4023], ["Si", "3a", 0, 0, 0.4368], ["Si", "3a", 0, 0, 0.4713], ["Si", "3a", 0, 0, 0.5058], ["Si", "3a", 0, 0, 0.5402], ["Si", "3a", 0, 0, 0.5747], ["Si", "3a", 0, 0, 0.6092], ["Si", "3a", 0, 0, 0.6437], ["Si", "3a", 0, 0, 0.6782], ["Si", "3a", 0, 0, 0.7241], ["Si", "3a", 0, 0, 0.7471], ["Si", "3a", 0, 0, 0.7931], ["Si", "3a", 0, 0, 0.8161], ["Si", "3a", 0, 0, 0.8621], ["Si", "3a", 0, 0, 0.8851], ["Si", "3a", 0, 0, 0.931], ["Si", "3a", 0, 0, 0.954], ["C", "3a", 0, 0, 0.0086], ["C", "3a", 0, 0, 0.0316], ["C", "3a", 0, 0, 0.0546], ["C", "3a", 0, 0, 0.1006], ["C", "3a", 0, 0, 0.1236], ["C", "3a", 0, 0, 0.1695], ["C", "3a", 0, 0, 0.1925], ["C", "3a", 0, 0, 0.2385], ["C", "3a", 0, 0, 0.2615], ["C", "3a", 0, 0, 0.3075], ["C", "3a", 0, 0, 0.3305], ["C", "3a", 0, 0, 0.3765], ["C", "3a", 0, 0, 0.411], ["C", "3a", 0, 0, 0.4454], ["C", "3a", 0, 0, 0.4799], ["C", "3a", 0, 0, 0.5144], ["C", "3a", 0, 0, 0.5489], ["C", "3a", 0, 0, 0.5834], ["C", "3a", 0, 0, 0.6179], ["C", "3a", 0, 0, 0.6523], ["C", "3a", 0, 0, 0.6868], ["C", "3a", 0, 0, 0.7328], ["C", "3a", 0, 0, 0.7558], ["C", "3a", 0, 0, 0.8017], ["C", "3a", 0, 0, 0.8247], ["C", "3a", 0, 0, 0.8707], ["C", "3a", 0, 0, 0.8937], ["C", "3a", 0, 0, 0.9397], ["C", "3a", 0, 0, 0.9627]], "relaxed_in": "r²SCAN", "starting_structure": "a calculated one from the Materials Project"}, "ground_state": {"method": "r²SCAN", "program": "our DFT code", "energy_above_hull_meV_per_atom": 0, "magnetic_order": "none"}, "notes_on_the_results": {"notes": ["By Löwdin's projections, C12's p orbital along the axis of Vzz holds 1.27 electrons, and the two across it 1.29 each on average; C20's p orbital along the axis of Vzz holds 1.27 electrons, and the two across it 1.29 each on average; C21's p orbital along the axis of Vzz holds 1.27 electrons, and the two across it 1.29 each on average. These counts move charge from anions to cations, so they compare only between sites with like neighbours, and to about 0.03 electron. So small an imbalance says little about the gradient.", "The remaining notes are on the crystal's structure and ground state.", "Another structure of this formula is level with the crystal within the error of its estimate. The estimate rests on a stored DFT result in VASP's r²SCAN, shifted by a fit to the scale of our DFT code's r²SCAN. Only the shift depends on a structure that a learned potential relaxed."]}, "run_times": {"this_property": ["Our DFT code, r²SCAN single point with electric field gradients (58 atoms, 169 k-points): 49 s on 16 vCPUs (AMD EPYC).", "Our DFT code, r²SCAN single point (58 atoms, 169 k-points): 59 s on 16 vCPUs (Intel Xeon).", "Together these used 29 vCPU-minutes."]}}